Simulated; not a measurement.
{"formula": "Cd7ZnTe8", "space_group": "F-43m", "property": "point defect", "of": {"defect": "N on Te's site", "site": ["Te", "16e", 0.8749, 0.8749, 0.8749]}, "method": {"name": "HSE06 supercell at one k-point, with the atoms held where r²SCAN+rVV10 left them after a search in PBEsol, and corrected for its size", "program": "VASP 6.6.1, with our DFT code for the band gap and the permittivities, and pydefect 0.10.1 for the correction", "known_error": "Only two deep acceptors' levels were checked, which were 0.06 and 0.13 eV deeper than measured."}, "notes": ["Only the nearest neighbours are listed, so longer bonds may be left out.", "A shallow level's depth isn't the hybrid's own, since the model takes its mass and permittivity from the study in r²SCAN.", "The remaining notes are on the crystal's structure and ground state.", "Without spin–orbit coupling, a narrow gap in r²SCAN+rVV10 of a compound of Sb, Te, Hg or Tl can be too wide as well as too narrow.", "With spin–orbit coupling a gap in r²SCAN+rVV10 is usually too narrow, so it needn't be nearer the real one than the gap without."], "caution": "The crystal's structure or ground state is in some doubt; see the notes after the results.", "values": {"host_band_gap_eV": 1.61, "stable_charges": [0, -1], "transition_levels": [{"charges": "0/-1", "above_valence_band_eV": 0.08, "below_conduction_band_eV": 1.53, "kind": "shallow acceptor"}]}, "structure": {"cell": {"a": 12.924}, "sites": [["Cd", "4a", 0, 0, 0], ["Cd", "24g", 0.0015, 0.25, 0.25], ["Zn", "4b", 0.5, 0.5, 0.5], ["Te", "16e", 0.3804, 0.3804, 0.3804], ["Te", "16e", 0.8749, 0.8749, 0.8749]], "relaxed_in": "r²SCAN+rVV10", "starting_structure": "an ordered model of a disordered alloy, made by putting other elements into a structure from the Materials Project or the Crystallography Open Database and relaxing it with the learned potential PET-OMat"}, "ground_state": {"method": "r²SCAN+rVV10", "program": "our DFT code", "energy_above_hull_meV_per_atom": 7, "magnetic_order": "none"}, "notes_on_the_results": {"notes": ["Charges from +3 to −1 were calculated, in a supercell of 64 atoms whose images lie 12.9 Å apart. There, at one mean-value k-point, away from Γ, VASP relaxed 14 defect structures with PBEsol, and then, with r²SCAN+rVV10, the best at each charge that the defect held. A relaxation stops, often at its first step in the second functional, once it is predicted to gain under 4 meV more in the first or 8 meV in the second, and that gain is counted. One that runs out of steps may have up to 50 meV left. The size correction (after Kumagai and Oba) uses a static permittivity of 10.5. Of two sites it is on the one that is lowest at a charge of −1, by 0.12 eV in PBEsol. Its other charges were started only there, and on another site its levels may differ.", "VASP then ran HSE06 on three of the defect's structures and on the perfect cell, with the atoms held. Those are the states that were stable in r²SCAN or might become so, and the hybrid hasn't tested any other charge. The valence-band top is the perfect cell's highest level, moved by r²SCAN's step from its k-point to the true top, and the gap of 1.6 eV is HSE06's by our DFT code. These values leave out spin–orbit coupling, which narrows the ground state's gap by 0.26 eV.", "As the Fermi level rises through the gap, the defect's charge goes from 0 to −1. (0/−1) is shallow: no deeper state of its hole was found, and a hydrogen-like model with a calculated band mass of 0.64 free-electron masses binds it by roughly 0.078 eV. No positive state was found to be stable in the gap.", "Counting from the valence-band top, the study from r²SCAN+rVV10's energies, in the same gap, has (0/−1) shallow, about 0.078 eV from the valence-band top by a hydrogen-like model.", "At a charge of −1, it has 4 Cd at 2.19 Å, where Te had 4 Cd at 2.81 Å.", "These further numbers aren't settled. Another state at a charge of 0 isn't counted, since some of the charge is in a band. If it is counted, then by HSE06's own states, at 0 and −1, (0/−1) lies 0.09 eV above the valence-band top. The energy of so spread a hole depends on the cell. At its one k-point, the perfect crystal's highest filled level lies 0.11 eV below the valence-band top, and the hole gains up to 0.06 eV by exchange with itself.", "The remaining notes are on the crystal's structure and ground state.", "The ground state's band edges weren't searched for again with spin–orbit coupling, so its gap with that may be too wide."]}, "run_times": {"this_property": ["Our DFT code, r²SCAN single point, 2 runs (16 atoms): 9 s (16 k-points) and 15 s (4×4×4 k-mesh) on 4 vCPUs (AMD EPYC).", "Our DFT code, r²SCAN single point with band energies, 3 runs (16 atoms): from 8 s (16 k-points, bands at 2 k-points) to 26 s (16 k-points, bands at 22 k-points) on 4 vCPUs (AMD EPYC), summing to 53 s.", "Our DFT code, HSE06 single point (16 atoms, 3×3×3 k-mesh): 67 s on 16 vCPUs (AMD EPYC).", "Our DFT code, r²SCAN DFPT Γ-point phonons, permittivity and Born charges with their ground state (16 atoms, 4×4×4 k-mesh, 4×4×4 k-mesh for the density and further k-points of its own for the field's response): 3.0 min on 16 vCPUs (AMD EPYC).", "pydefect, finite-size charge corrections, 16 runs: 2 to 3 s each on 4 vCPUs, summing to 38 s.", "Its runs, timed or not, include those on the perfect crystal, and the semilocal search for the defect's structures."]}}